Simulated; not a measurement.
{"formula": "AgGaSe2", "space_group": "I-42d", "property": "an insulator's gap by self-consistent GW, with excitons in the screening", "method": {"name": "QSGW with the vertex, starting from the crystal as relaxed in r²SCAN", "program": "VASP 6.6.1; our DFT code", "as_run": ["QSGW with the vertex, by VASP on top of our DFT code's G₀W₀, on the structure that r²SCAN relaxed in our DFT code, without spin–orbit coupling or phonons. Starting from HSE06, the levels and orbitals are iterated in both G and the screening, first plainly and then with the attraction between electrons and holes in the screening."], "by_quantity": ["band gap, least direct gap: QSGW with the vertex"], "in_general": "Quasiparticle self-consistent GW, with a vertex that adds the attraction between electrons and holes to its screening, and so removes most of plain QSGW's excess. A like method missed measured gaps by 0.3 eV on average over 101 crystals (Großmann and colleagues, 2025). Spin–orbit coupling and phonons, which both narrow gaps, are left out. Our DFT code calculates the first step and VASP the further cycles. Our own scripts extrapolate the first step in plane waves and k-points, add the cycles' change, corrected for their coarse mesh, and interpolate onto denser bands.", "caveats": ["The vertex's step is from 8 k-points, with 36 filled bands and 34 empty ones. The numerical error is about ±0.15 eV, its largest part from the vertex's bands and cycles."]}, "notes": ["QSGW with the vertex, by VASP on top of our DFT code's G₀W₀, on the structure that r²SCAN relaxed in our DFT code, without spin–orbit coupling or phonons. Starting from HSE06, the levels and orbitals are iterated in both G and the screening, first plainly and then with the attraction between electrons and holes in the screening.", "The attraction between electrons and holes makes the electrons screen more strongly, and that is what narrows the gap."], "structure": {"cell": {"a": 6.016, "c": 10.995}, "sites": [["Ag", "4a", 0, 0, 0], ["Ga", "4b", 0, 0, 0.5], ["Se", "8d", 0.2823, 0.25, 0.125]], "relaxed_in": "r²SCAN", "starting_structure": "a measured one from the Crystallography Open Database"}, "values": {"band_gap_by_QSGW_with_the_vertex_in_eV": 1.76, "least_direct_gap_by_QSGW_with_the_vertex_in_eV": 1.76}, "notes_on_the_results": {"notes": ["Band gap by QSGW with the vertex: 1.76 eV, direct, at Γ.", "Between the two edge states HSE06 gives a gap of 1.40 eV, one step of GW from it gives 1.73, QSGW gives 1.98 and QSGW with the vertex gives 1.76."], "on_the_method": {"uncertainty_of_the_calculation": {"band gap": "0.15 eV"}}}, "run_times": {"this_calculation": ["Our DFT code, G₀W₀@HSE06 quasiparticle energies with their ground state, 2 runs (8 atoms, 516 bands, 100 eV screening cutoff): 6.3 min (32 k-points) and 9.1 min (4×4×4 k-mesh) on 16 vCPUs.", "Our DFT code, G₀W₀@r²SCAN quasiparticle energies with their ground state, 3 runs (8 atoms, 4 k-points): from 27 s (516 bands, 100 eV screening cutoff) to 11 min (1,030 bands, 165 eV screening cutoff) on 4 vCPUs (Intel Xeon), summing to 14 min.", "Our DFT code, G₀W₀@r²SCAN quasiparticle energies with their ground state (8 atoms, 4 k-points, 1,966 bands, 260 eV screening cutoff): 7.7 min on 16 vCPUs (Intel Xeon).", "Our DFT code, r²SCAN single point with band energies (8 atoms, 5×5×5 k-mesh, bands at 10 k-points): 19 s on 4 vCPUs (Intel Xeon)."]}}